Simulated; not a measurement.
{"formula": "CeThN3H", "space_group": "P3m1", "property": "band gap", "method": {"name": "HSE06, without phonons or spin–orbit coupling, but for the values that name the coupling", "program": "dft", "known_error": "In our three tests on gaps that end in an empty f level, HSE06 without spin–orbit coupling lay 0 to 1.1 eV above the measured optical gap."}, "notes": ["The change that spin–orbit coupling makes to the gap is from HSE06 made self-consistent with it."], "values": {"band_gap_eV": 2.23, "gap_type": "indirect", "valence_top_at": "K", "conduction_bottom_at": "Γ", "least_direct_gap_eV": 2.42, "least_direct_gap_at": "K", "band_gap_with_spin_orbit_eV": 2.18, "least_direct_gap_with_spin_orbit_eV": 2.31}, "structure": {"cell": {"a": 3.952, "c": 6.136}, "sites": [["Ce", "1a", 0, 0, 0], ["Th", "1b", "1/3", "2/3", 0.4746], ["N", "1a", 0, 0, 0.3553], ["N", "1b", "1/3", "2/3", 0.0659], ["N", "1c", "2/3", "1/3", 0.6932], ["H", "1c", "2/3", "1/3", 0.8598]], "relaxed_in": "r²SCAN", "starting_structure": "a calculated one, made by putting other elements into a structure from the Materials Project or the Crystallography Open Database and relaxing it with the learned potential PET-OMat"}, "ground_state": {"method": "r²SCAN", "program": "dft", "energy_above_hull_meV_per_atom": 16, "band_gap_eV": 1.26, "band_gap_with_spin_orbit_eV": 1.18, "magnetic_order": "none"}, "run_times": {"this_property": ["HSE06 single point with band energies, 2 runs (6 atoms): 20 s (75 k-points, bands at 2 k-points) and 77 s (240 k-points, bands at 4 k-points) on 16 vCPUs (Intel Xeon).", "HSE06+SOC single point with band energies (6 atoms, 75 k-points, bands at 2 k-points): 82 s on 16 vCPUs (Intel Xeon).", "Together these used 48 vCPU-minutes."]}}